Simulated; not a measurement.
{"material": "amorphous Ta₄₇Ti₂₁W₁₆Zr₁₆ oxide", "family": "optical oxide films and glasses", "design": {"base": "Ta", "second": "Zr", "second_percent": 16, "third": "W", "third_percent": 16, "fourth": "Ti", "fourth_percent": 21}, "nominal_atomic_percent": {"O": 70.54, "Ta": 13.84, "Ti": 6.19, "W": 4.71, "Zr": 4.71}, "method": "The learned potential PET-MAD-S 1.6 cooled 6 melts of about 101 atoms (starting temperature 3800 to 4400 K) at 84 to 97 K/ps, with its pressure corrected to DFT's, to 45% of their starting temperature, and then to 300 K in a few ps. r²SCAN+rVV10 then relaxed each glass's atoms and volume at 0 K. Springs kept the hot anions from pairing. So fast a quench leaves more disorder than a real glass has, and the composition may really crystallise or unmix. VASP then calculated the cells in r²SCAN+rVV10 at one k-point, without spin. A cell counts as relaxed if no force is over 0.15 eV/Å. A learned potential proposes how the ions follow a strain or a field, and directions in which it slides are pinned. That can leave one cell's modulus a fifth too high. The moduli are Voigt's averages, an upper bound. Neighbours are counted within 1.32 times the cation's usual distance to its three nearest anions, and their means are over the cations. The mean bond length averages each kind of bond's median. The formation energy is from the elements' crystals and molecules, whose runs had their own cutoff and k-meshes, with no correction. The electrons' responses are plain r²SCAN's. The spectrum is of independent electrons on a finer mesh, with the empty bands raised by HSE06's shift. Tauc's line is fitted where α is 30,000 to 200,000 per cm, and no gap is given where it ends well below the cells' lowest transitions. The index is at 633 nm, from ε∞ in a finite field, with that spectrum's dispersion.", "check_against_measurements": {"summary": "Against measurements on dense films and bulk glasses of oxides and oxynitrides, this method's mean error, and its root-mean-square error in a change, were: density 1% low and 5% (45 cases); Young's modulus 18% low and 21% (29 cases); index 1% high and 3% (34 cases); dielectric constant κ 3% low and 37% (76 cases); Tauc gap 13% low and 23% (31 cases, and 1 with no value). Over amorphous materials of all sorts, they were 1% high and 2% for 50 bond lengths, and 1% high and 13% for 53 coordination numbers. No formation energy or thermal conductivity was compared.", "properties": {"density": {"bar": "met", "least_change_taken_as_resolved": "12%"}, "Young's modulus": {"bar": "missed, with an error in a change of 21% (23% among films), against a bar of 11% and 64% for predicting no change", "least_change_taken_as_resolved": "26%"}, "refractive index": {"bar": "missed, with an error in a change of 4.1% among films, against a bar of 3.5% and 19% for predicting no change", "least_change_taken_as_resolved": "7%"}, "dielectric constant κ": {"bar": "missed, with an error in a change of 37% (45% among films), against a bar of 15% and 90% for predicting no change", "least_change_taken_as_resolved": "57%"}, "Tauc gap": {"bar": "missed, with an error in a change of 23%, against a bar of 9% and 39% for predicting no change", "least_change_taken_as_resolved": "26%"}, "mean bond length": {"bar": "missed, with an error in a change of 2.7% among films, against a bar of 2% and 22% for predicting no change", "least_change_taken_as_resolved": "4%"}, "mean coordination number": {"bar": "missed, with an error in a change of 13% (15% among films), against a bar of 10% and 69% for predicting no change", "least_change_taken_as_resolved": "17%"}}}, "density_g_per_cm3": {"mean": 6.435, "standard_error": 0.091, "cells": 6}, "youngs_modulus_gpa": {"mean": 97.759, "standard_error": 6.682, "cells": 5}, "refractive_index": {"mean": 2.165, "standard_error": 0.027, "cells": 4}, "static_dielectric_constant": {"mean": 19.249, "standard_error": 0.922, "cells": 4}, "tauc_gap_ev": {"mean": 4.138, "standard_error": 0.073, "cells": 4}, "mean_coordination": {"mean": 5.732, "standard_error": 0.056, "cells": 6}, "mean_bond_length_angstrom": {"mean": 1.977, "standard_error": 0.006, "cells": 6}, "formation_energy_ev_per_atom": {"mean": -3.004, "standard_error": 0.01, "cells": 6}, "reuss_lower_bound_on_youngs_modulus_gpa": 89.413, "neighbours": {"O": {"Ta": {"number": 1.128, "median_distance_angstrom": 1.976}, "Ti": {"number": 0.459, "median_distance_angstrom": 1.928}, "W": {"number": 0.359, "median_distance_angstrom": 1.854}, "Zr": {"number": 0.445, "median_distance_angstrom": 2.127}}, "Ta": {"O": {"number": 5.762, "median_distance_angstrom": 1.976}}, "Ti": {"O": {"number": 5.324, "median_distance_angstrom": 1.928}}, "W": {"O": {"number": 5.31, "median_distance_angstrom": 1.854}}, "Zr": {"O": {"number": 6.586, "median_distance_angstrom": 2.127}}}, "spectrum": {"note": "Near and below the gap it includes the defect states that so fast a quench leaves.", "photon_energy_ev": [3.1, 3.6, 4.1, 4.6, 5.1, 5.6, 6.1, 6.6, 7.1], "epsilon_2": [0.0, 0.0, 0.046, 0.553, 2.148, 3.913, 5.237, 5.556, 5.456]}, "notes_on_the_results": {"remarks": ["Cell 5 gave no elastic constants. They came out unstable, which this method's noise can cause.", "HSE06's highest filled and lowest empty levels at Γ, which may be a defect's, lie 4.04, 4.12, 3.73, 4.26 eV apart in the cells. It puts the six levels on each side of the gap 1.09 eV further apart, on average, than r²SCAN does.", "Tauc's line is fitted to the cells' mean r²SCAN spectrum of independent electrons, raised by that much, where α is 30,000 to 200,000 cm⁻¹. α first reaches 10,000 cm⁻¹ at 4.25 eV and 100,000 cm⁻¹ at 4.80 eV.", "The cells' own indices are 2.222, 2.118, 2.199, 2.118, and those cells' mean density is 6.463 g/cm³."]}, "run_times": ["melt and quench on the learned potential PET-MAD-S 1.6 (with VASP's single points, to correct its pressure), 6 runs (99 to 102 atoms): 11,338 to 16,086 s each on 4 vCPUs (AMD EPYC).", "r²SCAN+rVV10 relaxation in VASP, 6 runs (99 to 102 atoms): 1,012 to 3,284 s each on 16 vCPUs (AMD EPYC, Intel Xeon).", "r²SCAN response to a field in VASP, 4 runs (99 to 102 atoms): 1,639 to 3,235 s each on 16 vCPUs (AMD EPYC, Intel Xeon).", "r²SCAN+rVV10 force constants in VASP, 4 runs (99 to 102 atoms): 708 to 1,218 s each on 16 vCPUs (AMD EPYC, Intel Xeon).", "r²SCAN+rVV10 elastic constants in VASP, 5 runs (99 to 102 atoms): 984 to 1,496 s each on 16 vCPUs (AMD EPYC, Intel Xeon).", "HSE06 levels in VASP, 4 runs (99 to 102 atoms): 236 to 383 s each on 16 vCPUs (AMD EPYC, Intel Xeon).", "r²SCAN optical spectrum in VASP, 4 runs (99 to 102 atoms): 712 to 1,034 s each on 16 vCPUs (AMD EPYC, Intel Xeon).", "r²SCAN response to a field in VASP (again, by damped steps, as the Born charges had missed their sum rule), 2 runs (99 to 102 atoms): 3,385 to 6,662 s each on 16 vCPUs (AMD EPYC).", "r²SCAN+rVV10 elastic constants in VASP, with no result: 1,484 s on 16 vCPUs (AMD EPYC)."]}